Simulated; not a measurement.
{"formula": "Pd2Pt3Ga", "space_group": "C2/m", "property": "electric field gradients and quadrupole couplings", "method": {"name": "r²SCAN", "program": "our DFT code", "known_error": "These runs use's own PAW data, which differ from the ground state's."}, "notes": ["The gradients are for atoms at rest. Vzz is the tensor's principal value of largest size. A coupling is the size of eQVzz/h, for the isotope's tabulated quadrupole moment Q (Stone, IAEA, INDC(NDS)-0833, 2021). A site's number counts its element's sites in the structure's order.", "Spin–orbit coupling is left out, which can move the gradients at and beside Pt. In our tests it moved some heavy elements' by next to nothing, and Bi's in Bi₂Se₃ by over half."], "caution": "Some of these results are doubtful; see the notes after them.", "values": {"sites": {"Pd1": {"Vzz_1e21_V_per_m2": -0.63, "asymmetry": 0.62, "isotope": "105Pd", "quadrupole_coupling_size_MHz": 10.0, "highest_NQR_line_MHz": 2.82}, "Pd2": {"Vzz_1e21_V_per_m2": -9.91, "asymmetry": 0.02, "isotope": "105Pd", "quadrupole_coupling_size_MHz": 158, "highest_NQR_line_MHz": 47.4}, "Pd3": {"Vzz_1e21_V_per_m2": null}, "Pt1": {"Vzz_1e21_V_per_m2": 7.23, "asymmetry": 0.24, "Vzz_axis": "at 33° to its shortest bond (to Ga)"}, "Pt2": {"Vzz_1e21_V_per_m2": 7.25, "asymmetry": 0.32, "Vzz_axis": "at 32° to its shortest bond (to Ga)"}, "Ga": {"Vzz_1e21_V_per_m2": -7.08, "asymmetry": 0.02, "isotope": "69Ga", "quadrupole_coupling_size_MHz": 29.3, "highest_NQR_line_MHz": 14.6}}}, "structure": {"cell": {"a": 4.864, "b": 8.434, "c": 8.916, "beta": 100.49}, "sites": [["Pd", "2a", 0, 0, 0], ["Pd", "2d", 0, 0.5, 0.5], ["Pd", "4g", 0, 0.3341, 0], ["Pt", "4i", 0.2376, 0, 0.7393], ["Pt", "8j", 0.2489, 0.1713, 0.2605], ["Ga", "4h", 0, 0.1671, 0.5]], "relaxed_in": "r²SCAN", "starting_structure": "a calculated one from the Alexandria database"}, "ground_state": {"method": "r²SCAN", "program": "our DFT code", "energy_above_hull_meV_per_atom": 70, "magnetic_order": "none"}, "notes_on_the_results": {"notes": ["In 10²¹ V/m², Vzz comes out as +0.44 (asymmetry 0.71) at Pd3. That isn't given as a value, since it changes much with the k-points.", "By Löwdin's projections in our DFT code, Pt1's d orbitals hold 8.99 electrons, and dxy + dx²−y² − (dxz + dyz)/2 − dz² is −0.02, with z along the axis of Vzz; Pt2's d orbitals hold 8.98 electrons, and dxy + dx²−y² − (dxz + dyz)/2 − dz² is −0.01, with z along the axis of Vzz. These counts move charge from anions to cations, so they compare only between sites with like neighbours, and to about 0.03 electron. A positive imbalance makes Vzz more positive, but uneven p orbitals, which aren't counted, often outweigh it.", "The gradient at Pd1, Pd2, Pt1 and Pt2 is what is left of large parts that cancel. In our repeats of gradients over 0.3 × 10²¹ V/m² that passed our other checks, our DFT code's and VASP's sizes differed by over a quarter at 3 of 36 sites of Pd.", "At Pd1, Pd2 and Ga, a coarser mesh of k-points may change the gradient by up to a quarter, or by 0.04 × 10²¹ V/m² where it is small.", "We haven't compared a gradient at Pt1 and Pt2 with measurement, so the known error doesn't cover it."]}, "run_times": {"this_property": ["Our DFT code, r²SCAN single point with electric field gradients (12 atoms, 1,183 k-points): 19 s on 16 vCPUs (AMD EPYC).", "Our DFT code, r²SCAN single point with electric field gradients on a coarser k-mesh as a check (12 atoms, 480 k-points): 73 s on 4 vCPUs (Intel Xeon).", "Our DFT code, r²SCAN single point (12 atoms, 480 k-points): 28 s on 16 vCPUs (Intel Xeon).", "Together these used 17 vCPU-minutes."]}}